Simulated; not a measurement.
{"material": "perovskite SrTiO₃ with 1 Ce for Ti in 8 formula units, stress-free", "wanted": "its permittivity, soft modes and gap, as a capacitor's dielectric", "series": ["perovskite SrTiO₃ with 1 M for Ti in 8 formula units, stress-free: M changes", "perovskite SrTiO₃ with n times 1 Ce for Ti, in the lowest arrangement found, stress-free: the share changes", "perovskite SrTiO₃ with n times 1 Ce for Ti, with its cations in a quasi-random order, stress-free: the share changes", "perovskite ATiO₃ with 1 Ce for Ti in 8 formula units, stress-free: A changes", "perovskite SrMO₃ with 1 Ce for M in 8 formula units, stress-free: M changes"], "method": "Plane-wave PAW DFT in VASP 6.6.1 (a patched build, r10), at 0 K and without spin, in a neutral periodic cell, Sr₈Ti₇CeO₂₄. It has a cutoff of 600 eV, mostly the GW potentials, a correction for Pulay stress, and 8 k-points, moved a quarter of a step off Γ. The learned potential PET-MAD searched for distortions from 34 shaken starts, and PBEsol relaxed its lowest 3 minima and went on from the lowest. Each functional relaxed the atoms and the lattice itself, and went on downhill wherever a vibration at Γ was unstable, alone or with a strain, whose stiffness was taken from the learned potential. So only distortions with this cell's period were tried. Force constants are by central differences: along all 117 directions in PBEsol, and along the soft and polar ones (18 in r²SCAN+rVV10 and 18 in the LDA) in the others, with PBEsol's between the rest. Optical permittivities and Born charges are by perturbation theory, which VASP doesn't have for meta-GGAs. So each permittivity that is labelled r²SCAN+rVV10 has that functional's structure and forces, but PBEsol's optical part and Born charges on that structure. For fields of 1 MV/cm, the atoms are relaxed at fixed strain under the field's forces on their zero-field Born charges, with the symmetry that the field leaves. Gaps are on a finer mesh through Γ. A hybrid's is for the r²SCAN+rVV10 structure, as PBEsol's gap there plus the hybrid's change from it on a coarse mesh. The dielectric-dependent hybrid is PBE0 with its share of exact exchange set to 1 over PBEsol's mean optical permittivity there.", "definitions": "Permittivities are relative and at fixed strain, for one domain with classical ions at 0 K, and have no part from moving walls, hopping defects or carriers. a, b and c are the conventional axes of the ideal perovskite structure, as this cell deforms them. Where it shears them, values along a, b and c are along the three perpendicular directions that lie nearest to them. A mean is a third of the trace. A numerical range is for every force constant being 0.1 eV/Å² stiffer or softer, and a permittivity is given as over a value where a direction that carries a dipole is too flat to resolve. The permittivity between two fields is the change in electric displacement over the change in field, each applied to the relaxed cell. An axis's soft mode is the lowest transverse vibration that gives at least a tenth of the ions' permittivity along it, or else the one that gives most. Where several give about a tenth, a slight change in the forces can change which that is. A negative frequency is an imaginary one. A polar distortion is one that allows a polarisation which the ions on their ideal sites wouldn't, and may be only a dopant's off-centring. Shifts are from the nearest ideal sites, less the anions' mean shift. Their polarisation has no part from the electrons, and includes that of the atoms that move around a dopant or vacancy, which isn't ferroelectricity. Space groups hold within 0.012 Å, and coordinations are Hoppe's effective ones. A cell's framework is the bonds of the cations on Ti's sites, up to 1.3 times each one's mean length. The cell counts as its phase while it keeps most of the ideal framework's bonds, gains few others, and keeps roughly its shape, so it may be tilted, distorted, or rebuilt around a dopant.", "known_errors": ["Against measurements, where the first method is judged by marks that were set beforehand. In these checks alone, a cell with any polar distortion counts as having a 1/ε of 0, since none of the measured crystals is ferroelectric.", "1/ε of titanates and KTaO₃ at room temperature, in r²SCAN+rVV10, PBEsol and the LDA: 5 values are off by a mean 46%, 61% and 32%, or with signs −43%, −61% and −12% (mark 20%). That misses. Scored again afterwards, with each polar cell's own permittivity: 5 values are off by a mean 36%, 42% and 32%, or with signs −33%, −41% and −12%.", "1/ε of rutile, titanates and BaZrO₃ under 50 K, in r²SCAN+rVV10, PBEsol and the LDA: 6 values are off by a mean 32%, 49% and 31%, or with signs −27%, −49% and −2.7% (mark 20%). That misses.", "1/ε between undoped oxides or their axes, in r²SCAN+rVV10, PBEsol and the LDA: 20 changes are off by 23%, 24% and 26% of their mean size (mark 50%); the sign is right in 20, 20 and 20 of 20 (mark 80%). That passes. Scored again afterwards, with each polar cell's own permittivity: 20 changes are off by 24%, 26% and 26% of their mean size; the sign is right in 20, 19 and 20 of 20.", "1/ε with doping or alloying, in rutile, perovskites and MgO, where Al in rutile has only a sign, in r²SCAN+rVV10, PBEsol and the LDA: 7 changes are off by 132%, 122% and 136% of their mean size (mark 50%); the sign is right in 8, 5 and 7 of 10 (mark 80%). That misses. Scored again afterwards, with each polar cell's own permittivity: 7 changes are off by 62%, 72% and 63% of their mean size; the sign is right in 8, 6 and 7 of 10.", "Whether a crystal, alloy or strained film is ferroelectric when cold, in r²SCAN+rVV10, PBEsol and the LDA: it's right in 17, 15 and 17 of 19 (mark 80%). That passes.", "SrTiO₃'s permittivity between ±1 MV/cm at room temperature, from a fit that is probably extrapolated, and which of two directions in rutile a field lowers more, in r²SCAN+rVV10, PBEsol and the LDA: 1 value is off by 39%, 54% and 17%, or with signs 39%, 54% and 17% (mark 30%); the sign is right in 1, 1 and 1 of 1 (mark 100%). That misses.", "Undoped oxides' soft modes at room temperature, in r²SCAN+rVV10, PBEsol and the LDA: 11 values are off by a mean 17%, 27% and 15%, or with signs −14%, −27% and −9% (mark 15%). That misses.", "Undoped oxides' lattice constants at room temperature, in r²SCAN+rVV10, PBEsol and the LDA: 12 values are off by a mean 0.2%, 0.3% and 1.2%, or with signs −0.2%, −0.3% and −1.2% (mark 0.5%). That passes.", "Undoped oxides' optical permittivity, which for the first method is PBEsol's on its structure, in r²SCAN+rVV10, PBEsol and the LDA: 7 values are off by a mean 15%, 16% and 15%, or with signs 15%, 16% and 15% (mark 10%). That misses.", "Undoped oxides' gaps, mostly optical ones, in HSE06, the dielectric-dependent hybrid, r²SCAN+rVV10, PBEsol and the LDA: 18 values are off by a mean 8%, 6%, 29%, 42% and 40%, or with signs −2.6%, 3.0%, −29%, −42% and −40% (mark 10%); 11 changes are off by 38%, 20%, 38%, 48% and 43% of their mean size (mark 50%); the sign is right in 10, 11, 10, 9 and 10 of 11 (mark 80%). That passes.", "Undoped SrTiO₃ is slightly ferroelectric here in r²SCAN+rVV10 and PBEsol, but not in the LDA, so a change that undoes this can raise its permittivity. The real crystal isn't polar even when cold, because of its ions' quantum motion, which is left out here.", "A ferroelectric cell's permittivity is that of one frozen domain. So a dopant or strain that makes it more polar can lower it here, and yet raise it at room temperature, by bringing the Curie point nearer. No such permittivity has a check against measurements.", "A finer k-mesh moved a soft mode's force constant by up to 0.1 eV/Å² in rutile, anatase and SrTiO₃, which is about 3% of a permittivity of 100, and 30% of one of 1,000. Equivalent axes can differ by as much. Four cases were repeated whole on finer meshes, which moved their gaps by under 1%.", "In the first 63 repeats in Quantum ESPRESSO, with other potentials, PBEsol's 1/ε differed by a median 3%. Soft crystals differed more: KTaO₃'s permittivity was about 330 here and 2,500 there, and BaO's 109 and 75.", "A doped cell is one arrangement, and not an average over them. So the arrangement, and the cell's shape, can decide the sign of a change, and of a trend with the share.", "The learned potential slightly favours polar forms. Of the first 135 cells that were searched again from another seed, two ended lower, by 1 and 4 meV per formula unit. "], "doubts": ["Some of these results are doubtful; see the notes after them."], "static_permittivity_along_a_b_c": {"r²SCAN+rVV10": [51.1, 51.1, 51.1], "PBEsol": [49.0, 49.0, 49.0], "LDA": [50.8, 50.8, 50.8]}, "mean_static_permittivity": {"r²SCAN+rVV10": 51.1, "PBEsol": 49.0, "LDA": 50.8}, "principal_static_permittivities": {"r²SCAN+rVV10": [41.8, 55.8, 55.8], "PBEsol": [40.7, 53.2, 53.2], "LDA": [44.9, 53.8, 53.8]}, "optical_permittivity_along_a_b_c": {"PBEsol on the r²SCAN+rVV10 structure": [5.62, 5.62, 5.62], "PBEsol": [5.6, 5.6, 5.6], "LDA": [5.74, 5.74, 5.74]}, "along c (the most polarisable axis in PBEsol)": {"static_permittivity's_numerical_range": {"r²SCAN+rVV10": [49.4, 53.1], "PBEsol": [47.5, 50.8], "LDA": [49.3, 52.6]}, "permittivity_between_fields_of_±1_MV_per_cm": {"r²SCAN+rVV10": 55.3, "PBEsol": 52.5, "LDA": 52.1}, "polarisation_gained_in_each_field_uC_per_cm2": {"r²SCAN+rVV10": [3.88, 5.74], "PBEsol": [3.76, 5.37], "LDA": [3.95, 5.1]}, "energy_stored_in_each_field_J_per_cm3": {"r²SCAN+rVV10": [1.87, 3.11], "PBEsol": [1.81, 2.91], "LDA": [1.9, 2.68]}}, "soft_mode_along_a_b_c_per_cm": {"r²SCAN+rVV10": [164, 164, 164], "PBEsol": [161, 161, 161], "LDA": [167, 167, 167]}, "its_share_of_the_ions'_permittivity": {"r²SCAN+rVV10": [0.12, 0.12, 0.12], "PBEsol": [0.14, 0.14, 0.14], "LDA": [0.12, 0.12, 0.12]}, "the_cell's_lowest_and_highest_optical_vibration_per_cm": {"PBEsol": [74, 794]}, "gap_eV": {"r²SCAN+rVV10": 2.73, "PBEsol": 2.47, "LDA": 2.33, "HSE06": 4.0, "dielectric-dependent hybrid": 4.08}, "dielectric-dependent_hybrid's_share_of_exact_exchange": 0.178, "space_group": {"r²SCAN+rVV10": "R3, with a polar distortion", "PBEsol": "R3, with a polar distortion", "LDA": "R3, with a polar distortion"}, "a_b_c_A": {"r²SCAN+rVV10": [3.963, 3.963, 3.963], "PBEsol": [3.956, 3.956, 3.956], "LDA": [3.915, 3.915, 3.915]}, "angles_deg": {"r²SCAN+rVV10": [90.1, 89.9, 89.9], "PBEsol": [90.0, 90.0, 90.0], "LDA": [90.2, 89.8, 89.8]}, "volume_per_formula_unit_A3": {"r²SCAN+rVV10": 62.25, "PBEsol": 61.91, "LDA": 59.99}, "mean_polar_shift_of_Ti_along_a_b_c_A": {"r²SCAN+rVV10": [-0.101, 0.101, 0.101], "PBEsol": [-0.106, 0.106, 0.106], "LDA": [-0.092, 0.092, 0.092]}, "polarisation_of_the_ions'_shifts_by_formal_charges_uC_per_cm2": {"r²SCAN+rVV10": 23.7, "PBEsol": 25.6, "LDA": 23.2}, "mean_angle_at_the_anions_that_join_octahedra_deg": {"r²SCAN+rVV10": 163.2, "PBEsol": 162.4, "LDA": 162.4}, "what_explains_them_in_r²SCAN+rVV10": {"by_element": {"Sr": {"mean_bond_A": 2.697, "shortest_bond_A": 2.502, "coordination": 9.7, "largest_shift_A": 0.22, "mean_PBEsol_born_charge_along_a_b_c_e": [2.54, 2.54, 2.54]}, "Ti": {"mean_bond_A": 1.937, "shortest_bond_A": 1.847, "coordination": 5.3, "largest_shift_A": 0.19, "mean_PBEsol_born_charge_along_a_b_c_e": [6.16, 6.16, 6.16]}, "Ce": {"mean_bond_A": 2.178, "shortest_bond_A": 2.164, "coordination": 6.0, "largest_shift_A": 0.05, "mean_PBEsol_born_charge_along_a_b_c_e": [5.95, 5.95, 5.95]}, "O": {"largest_shift_A": 0.46, "mean_PBEsol_born_charge_along_a_b_c_e": [-2.89, -2.89, -2.89]}}, "framework's_bonds": {"ideal": 48, "lost": 0, "new": 0}, "valence_edge": {"over_the_mean_potential_at_the_oxygen_cores_eV": 121.97, "elements'_shares": {"O": 0.92}}, "conduction_edge": {"over_the_mean_potential_at_the_oxygen_cores_eV": 124.7, "elements'_shares": {"Ce": 0.99}}}, "changes": {"from": "perovskite SrTiO₃, stress-free", "1000 over the mean static permittivity": {"r²SCAN+rVV10": 18.1, "PBEsol": 17.3, "LDA": 18.2, "methods_agree_on_the_sign": "yes"}, "the permittivity between fields of ±1 MV/cm along the most polarisable axis": {"r²SCAN+rVV10": -183.7, "PBEsol": -214.5, "LDA": -142.9, "methods_agree_on_the_sign": "yes"}, "the gap, in eV": {"r²SCAN+rVV10": 0.35, "PBEsol": 0.35, "LDA": 0.35, "HSE06": 0.51, "dielectric-dependent hybrid": 0.66, "methods_agree_on_the_sign": "yes"}}, "r²SCAN+rVV10_structure": {"cell_A": [[7.926, 0.005, 0.005], [0.005, 7.926, -0.005], [0.005, -0.005, 7.926]], "fractional_positions": {"Sr": "0.9840 0.9928 0.0121; 0.9826 0.9944 0.5027; 0.9883 0.5117 0.0117; 0.9879 0.5160 0.4928; 0.5056 0.0027 0.0174; 0.4988 0.0012 0.5012; 0.5072 0.5121 0.0160; 0.4973 0.5174 0.4944", "Ti": "0.2364 0.2615 0.2489; 0.2433 0.7637 0.2578; 0.2385 0.7489 0.7636; 0.7422 0.2567 0.2637; 0.7511 0.2636 0.7615; 0.7440 0.7560 0.2560; 0.7363 0.7578 0.7567", "Ce": "0.2511 0.2489 0.7489", "O": "0.2992 0.2750 0.0163; 0.0037 0.2563 0.2120; 0.2454 0.9916 0.2095; 0.2243 0.1995 0.4778; 0.9837 0.2008 0.7750; 0.3005 0.9778 0.7757; 0.2437 0.7120 0.9963; 0.9992 0.7449 0.2522; 0.2523 0.4962 0.2783; 0.2560 0.7813 0.4899; 0.0038 0.7783 0.7477; 0.2250 0.5163 0.7008; 0.7217 0.2477 0.9962; 0.5101 0.2440 0.2813; 0.7567 0.9973 0.2533; 0.7905 0.2546 0.4916; 0.5222 0.2757 0.6995; 0.7187 0.9899 0.7440; 0.7551 0.7522 0.0008; 0.5027 0.7533 0.2433; 0.7478 0.5008 0.2449; 0.7467 0.7433 0.4973; 0.5084 0.7095 0.7546; 0.7880 0.4963 0.7563"}}, "notes_on_the_results": {"doubts": ["In r²SCAN+rVV10, PBEsol and the LDA the cell is polar, so its permittivity may be a frozen ferroelectric's, and far from that at room temperature."]}, "run_times": ["a search with the learned potential PET-MAD (40 atoms): 199 s on 16 vCPUs (AMD EPYC).", "PBEsol relaxation in VASP, 4 runs (40 atoms): 355 to 722 s each on 32 vCPUs (AMD EPYC, Intel Xeon).", "PBEsol forces on displaced atoms in VASP, 5 runs (40 atoms): 1,445 to 2,164 s each on 32 vCPUs (AMD EPYC, Intel Xeon).", "r²SCAN+rVV10 relaxation in VASP (40 atoms): 1,324 s on 32 vCPUs (Intel Xeon).", "PBEsol permittivity and Born charges by perturbation theory in VASP, 2 runs (40 atoms): 1,998 to 3,121 s each on 32 vCPUs (AMD EPYC).", "r²SCAN+rVV10 forces on displaced atoms in VASP, 4 runs (40 atoms): 759 to 2,128 s each on 32 vCPUs (AMD EPYC).", "r²SCAN+rVV10 relaxation under constant forces in VASP, 3 runs (40 atoms): 1,038 to 1,895 s each on 32 vCPUs (AMD EPYC).", "r²SCAN+rVV10 levels on a fine mesh in VASP (40 atoms): 1,503 s on 32 vCPUs (AMD EPYC).", "PBEsol relaxation under constant forces in VASP, 2 runs (40 atoms): 346 to 657 s each on 32 vCPUs (AMD EPYC).", "PBEsol levels on a fine mesh in VASP, 2 runs (40 atoms): 626 to 1,485 s each on 32 vCPUs (AMD EPYC, Intel Xeon).", "LDA relaxation in VASP (40 atoms): 675 s on 32 vCPUs (AMD EPYC).", "LDA forces on displaced atoms in VASP, 2 runs (40 atoms): 306 to 1,160 s each on 32 vCPUs (AMD EPYC).", "LDA permittivity and Born charges by perturbation theory in VASP (40 atoms): 1,591 s on 32 vCPUs (AMD EPYC).", "LDA relaxation under constant forces in VASP, 2 runs (40 atoms): 524 to 608 s each on 32 vCPUs (AMD EPYC).", "LDA levels on a fine mesh in VASP (40 atoms): 852 s on 32 vCPUs (AMD EPYC).", "HSE06 single point in VASP (40 atoms): 1,195 s on 32 vCPUs (AMD EPYC).", "dielectric-dependent hybrid single point in VASP (40 atoms): 1,303 s on 32 vCPUs (AMD EPYC)."]}